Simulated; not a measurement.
{"formula": "Tl2BeSnTe4", "space_group": "I-42m", "property": "band gap", "method": {"name": "HSE06, without phonons or spin–orbit coupling, but for the values that name the coupling", "program": "dft", "known_error": "In our tests on 56 compounds of Tl, Pb or Bi, HSE06 without spin–orbit coupling missed the measured gap by 0.5 eV on average, and was usually too wide."}, "notes": ["The change that spin–orbit coupling makes to the gap is from HSE06 made self-consistent with it.", "In our tests on 16 gaps under 4 eV, HSE06 with the coupling was 0.2 eV narrower than measured on average, and it can be 1 eV narrower in an ionic crystal.", "Coordinates of k are in the reciprocal axes of the conventional cell."], "values": {"band_gap_eV": 0.95, "gap_type": "direct", "valence_top_at": "zone-boundary point k = (1, 0, 0)", "conduction_bottom_at": "zone-boundary point k = (1, 0, 0)", "least_direct_gap_eV": 0.95, "band_gap_with_spin_orbit_eV": 0.74, "gap_type_with_spin_orbit": "indirect, but nearly direct", "least_direct_gap_with_spin_orbit_eV": 0.76}, "structure": {"cell": {"a": 8.495, "c": 6.807}, "sites": [["Tl", "4c", 0, 0.5, 0], ["Be", "2a", 0, 0, 0], ["Sn", "2b", 0, 0, 0.5], ["Te", "8i", 0.1677, 0.1677, 0.222]], "relaxed_in": "r²SCAN+rVV10", "starting_structure": "a calculated one, made by putting other elements into a structure from the Materials Project or the Crystallography Open Database and relaxing it with the learned potential PET-OMat"}, "ground_state": {"method": "r²SCAN+rVV10", "program": "dft", "energy_above_hull_meV_per_atom": 28, "band_gap_eV": 0.77, "band_gap_with_spin_orbit_eV": 0.58, "magnetic_order": "none"}, "notes_on_the_results": {"notes": ["The coupling changes the ground state's gap by at most a third, and on average narrows its direct gaps by under a third of the least one, so the bands are taken not to be inverted by it."]}, "run_times": {"this_property": ["HSE06 single point with band energies, 2 runs (8 atoms): 22 s (45 k-points, bands at 10 k-points) and 31 s (4×4×4 k-mesh, bands at 7 k-points) on 16 vCPUs.", "HSE06+SOC single point with band energies (8 atoms, 45 k-points, bands at 3 k-points): 2.6 min on 16 vCPUs (AMD EPYC).", "Together these used 56 vCPU-minutes."]}}